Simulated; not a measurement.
{"formula": "Li7TaO6", "space_group": "R3", "property": "point defect", "of": {"defect": "W on Ta's site"}, "method": {"name": "r²SCAN supercell at one k-point, searched from several starting structures in PBEsol, relaxed in VASP, given its energies by single points in our DFT code, corrected for its size, and set against HSE06's band edges", "program": "VASP 6.6.1 for the supercells' structures, with our DFT code for their energies, our DFT code for the band edges and the permittivity, and pydefect 0.10.1 for the correction", "known_error": "Twenty donors' levels were 0.15 eV from measured ones on average, but the seven deeper than 0.1 eV were 0.4 off and the worst 1.4; formation energies were 0.5 eV off for Schottky and Frenkel pairs, nearly all in halides, and a like calculation of neutral oxygen vacancies was 0.8 eV off. All those tests but the oxygen vacancies' had VASP's energies for the supercells, and not our DFT code's. The cells weren't relaxed again in our DFT code, which would usually change the energies only slightly. A capture's relaxation and emission peak are more sensitive to that."}, "notes": ["Charges from +1 to −3 were calculated, in a supercell of 84 atoms whose images lie 9.7 Å apart. There, at one mean-value k-point, away from Γ, VASP relaxed 19 defect structures with PBEsol, and then, with r²SCAN, the best at each charge that the defect held. A relaxation stops, often at its first step in the second functional, once it is predicted to gain under 4 meV more in the first or 8 meV in the second, and that gain is counted. One that runs out of steps may have up to 50 meV left. The size correction (after Kumagai and Oba) uses a static permittivity of 11.4 to 14.2 by axis.", "The remaining notes are on the crystal's structure and ground state.", "In a wide-gap oxide of Ti, V, Nb, Ta, Mo or W, the gap in r²SCAN is typically 0 to 15% below the measured edge of absorption, by our tests."], "caution": "Some of these results are doubtful; see the notes after them.", "values": {"host_band_gap_eV": 6.1, "stable_charges": [1, 0, -1, -2], "transition_levels": [{"charges": "+1/0", "above_valence_band_eV": 4.02, "below_conduction_band_eV": 2.08}, {"charges": "0/-1", "above_valence_band_eV": 4.88, "below_conduction_band_eV": 1.22}, {"charges": "-1/-2", "above_valence_band_eV": 5.92, "below_conduction_band_eV": 0.17}], "formation_energy_with_fermi_level_at_valence_band_top_eV": {"+1": -3.13, "0": 0.89, "-1": 5.76, "-2": 11.69}, "formation_energy_with_fermi_level_in_mid_gap_eV": -0.09, "growth_for_these_energies": {"favours_the_defect": "most", "chemical_potentials_from_elements_at_0_K_eV": {"W": 0.0, "Ta": -2.86}, "in_equilibrium_with": ["the phases into which the crystal would decompose, in its place", "elemental W", "solid Li₂O from the Materials Project", "solid Li₆WO₆ from OQMD"]}, "unpaired_electrons": {"+1": 0, "0": 1, "-1": 2, "-2": 3}, "capture_of_a_carrier": {"charge_before": 0, "captures": "hole", "zero_phonon_line_eV": 4.02, "relaxation_energy_eV": null, "mean_phonon_energy_meV": null, "huang_rhys_factor": null, "classical_barrier_to_nonradiative_capture_eV": null, "emission_peak_if_radiative_eV": null, "emission_width_at_300_K_eV": null}}, "structure": {"cell": {"a": 5.516, "c": 14.574}, "sites": [["Li", "3a", 0, 0, 0], ["Li", "9b", 0.0059, 0.3893, 0.4619], ["Li", "9b", 0.0163, 0.7291, 0.564], ["Ta", "3a", 0, 0, 0.3475], ["O", "9b", 0.0487, 0.6766, 0.0949], ["O", "9b", 0.0555, 0.3539, 0.932]], "relaxed_in": "r²SCAN", "starting_structure": "a calculated one from the Materials Project"}, "ground_state": {"method": "r²SCAN", "program": "our DFT code", "energy_above_hull_meV_per_atom": 35, "magnetic_order": "none"}, "notes_on_the_results": {"notes": ["Aligned by the mean electrostatic potential, HSE06's valence-band top lies 0.77 eV below r²SCAN's, and its conduction-band bottom 0.32 eV above r²SCAN's, whose gap is 5.01 eV with the supercell's settings. These values leave out spin–orbit coupling, which narrows the ground state's gap by 0.05 eV. Unless it is said below, a deep level stays put while those edges move, so its depth changes by that edge's shift.", "The formation energies and levels are from single points in our DFT code with r²SCAN, at the same k-point, on the structures that VASP relaxed: the perfect cell's and the defect's at charges of +1, 0, −1, −2 and −3. The elements' energies are our DFT code's too, as the chemical potentials are. The structures, the spins, the orbitals that decide which states count and the relaxation that follows a capture are VASP's. So are r²SCAN's own gap and band edges above, and the energy by which the perfect crystal traps a carrier, which therefore compares only roughly with the energies here.", "At a charge of +1, it has 6 O at 1.92 to 1.95 Å, where Ta had 6 O at 1.98 to 2.03 Å. At a charge of 0, with one unpaired electron and 84% of the atoms' spin on one W, it has 6 O at 1.94 to 2.05 Å, where Ta had 6 O at 1.98 to 2.03 Å. At a charge of −1, with two unpaired electrons and 86% of the atoms' spin on one W, it has 6 O at 2.04 to 2.09 Å, where Ta had 6 O at 1.98 to 2.03 Å. At a charge of −2, with three unpaired electrons and 87% of the atoms' spin on one W, it has 6 O at 2.11 to 2.15 Å and 3 Li at 2.56 Å, where Ta had 6 O at 1.98 to 2.03 Å and 3 Li at 2.68 Å.", "These energies put the crystal 35 meV per atom above its competing phases of other formulas, so it is taken as level with them, which narrows the chemical potentials' range or fixes them.", "At a charge of 0 the defect can capture a hole from the valence-band top, which frees 4.02 eV. The energy that the atoms then give to phonons is too sensitive to the small forces that were left on the initial structure, so it isn't given, and nor is what follows from it. Any error in HSE06's gap passes into these energies. The hole is taken from its band's edge, though by this method it first traps itself in this crystal, by 0.92 eV, which would lower the zero-phonon line by as much.", "Where W has a partly filled d or f shell, its levels are less sure, since r²SCAN misplaces such a shell. That near the conduction-band bottom, and at so high a charge, (−1/−2) may not lie in the gap at all, given the error of the correction for the cell's size.", "These numbers aren't settled, and are only for information. With the Fermi level at the valence-band top, the formation energy came out at 19.17 eV at a charge of −3.", "O₂ is taken as no richer than at 1000 K and 1 bar, and all else is at 0 K. With the Fermi level less than 3.13 eV above the valence-band top, or less than 0.34 eV below the conduction-band bottom, its energy is below zero, so it would form until it had pushed the Fermi level back.", "The level (−1/−2) lies inside r²SCAN's own conduction band, and would leave the gap if it moved with that edge to HSE06's. By this method, the last electron at a charge of −2 is bound hardly more deeply, if at all, than one that traps itself in the perfect crystal, which gains 0.88 eV with its self-interaction avoided. So it may belong or pass to the host, and that charge may not be stable. Each charge's spin was chosen in PBEsol, at a k-point that splits degenerate levels, so a higher one may be the true one. Only the nearest neighbours are listed, so longer bonds may be left out. In such a compound of Ta, HSE06's gap may be too wide as well as too narrow, and the levels' depths err with it. The edges' error also passes into the formation energies of charged states, and of those with a shallow or localised carrier."]}, "run_times": {"this_property": ["Our DFT code, HSE06 single point with band energies (14 atoms, 50 k-points, bands at 4 k-points): 29 s on 16 vCPUs (AMD EPYC).", "Our DFT code, r²SCAN single point with band energies (14 atoms, 196 k-points, bands at 4 k-points): 10 s on 4 vCPUs (AMD EPYC).", "Our DFT code, r²SCAN DFPT Γ-point phonons, permittivity and Born charges with their ground state (14 atoms, 4×4×4 k-mesh, further k-points of its own for the field's response): 13 s on 16 vCPUs (AMD EPYC).", "pydefect, finite-size charge corrections, 23 runs: 1 to 3 s each on 4 vCPUs, summing to 53 s.", "Our DFT code, r²SCAN single point, 6 runs (84 atoms, 1 k-point): from 27 s to 82 s (spin-polarised, charged cell) on 4 vCPUs (Intel Xeon), summing to 5.3 min.", "Its runs, timed or not, include those on the perfect crystal, and any on an element, but not those behind its hull of competing phases."]}}